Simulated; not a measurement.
{"material": "HfO2 with Pb on 3.12% of the cation sites and compensating vacancies on 1.56% of the O sites, stress-free", "series": ["HfO2 with 1 X on cation sites and 1 anion vacancy, in a cell of 32 formula units, stress-free: the element X changes", "Fluorite oxides with 1 Pb on cation sites and 1 anion vacancy, in a cell of 32 formula units, stress-free: the host changes", "HfO2 with n Pb on cation sites and n anion vacancies, in a cell of 32 formula units, stress-free: the number n changes"], "method": "Plane-wave PAW DFT in our DFT code, with static nuclei, in a neutral periodic cell of 32 formula units, Hf31PbO63. Structures were searched with the learned potential PET-MAD, which also proposed the steps, and relaxed on r²SCAN+rVV10's forces at the k-point (¼, ¼, ¼). Values in r²SCAN, PBEsol and LDA are each relaxed again in that functional, on its own lattice, and HSE06's are single points on the r²SCAN+rVV10 structures. Energies, gaps and charges are taken on four k-points that include Γ, after a search for lower electronic states, which also tries spin in the main method, and in the others if the gap is narrow. A gap is between the last filled and the first empty level there, a defect's included. The smooth cutoff is centred at 570 eV, or 510 eV in HSE06. The cell's edges are free and its angles held, but for the monoclinic phase's own. The polar phase's long axis is a, its polar and spacer layers alternate along b, and its polar axis is c. Space groups are those of the pure oxides. Each phase was tested for a plateau by relaxing its atoms further, towards 0.001 eV/Å, and then its cell if they moved, and any fall of over 0.5 meV per formula unit was kept. The cations are in one fixed quasi-random arrangement. Coordinations are Hoppe's effective ones, with their weighted bond lengths. PET-MAD tried each compensating vacancy or guest anion on each site in turn, separately in each stress-free phase. The search for the tetragonal phase leans against forms in which Hf and Zr lose their eighth bond, and of two searches for a sevenfold phase, one that keeps it whole is preferred to one that half collapses. Two cells' levels are lined up by the mean electrostatic potential at their O atoms. There is no vibrational, surface or interface energy.", "known_errors": ["The checks against measurements give mean differences, for r²SCAN+rVV10 unless another method is named. Our marks were set beforehand. A value's is in brackets, and changes between compositions or stresses have to be within 50% of their size, with 80% going the right way.", "The polar phase's lattice constants, against measured ones of HfO2 with Ce, Y or Zr and of ZrO2: 0.6% off on 16 values (mark 1%). This met our marks.", "The HSE06 gap, against a film of Hf0.5Zr0.5O2: 6% too high on 1 value (mark 10%). This met our marks.", "The tetragonal phase's energy over the monoclinic's at 0 K, against the heats of that change in hot HfO2 and ZrO2: 28% too high on 2 values (mark 30%); the change is 98% off. This missed our marks.", "Whether the dopants with which one lab found a high remanent polarisation (Y, La, Sr, Ba, Nd, Sm and Er) favour polar over monoclinic HfO2, at 6.25%, more than those with a low one (Al, Ga, In, Mg, Co and Ni): 42 of 42 pairs go the right way. This met our marks. The order within either group wasn't tested.", "Which way HfO2's phases move with more Y, Sr, Ba, Mg or Ce, against experiment: 5 of 6 go the right way. This met our marks. The wrong one is Mg's.", "Other dopants weren't checked, nor the effects of vacancies or strain.", "VASP's r²SCAN+rVV10 differs by 6% on 23 energies (of 36 meV per formula unit on average).", "In undoped crystals, on 33 energies (of 47 meV per formula unit on average), the differences from the RPA are 6% for r²SCAN+rVV10, 33% for r²SCAN, 13% for PBEsol, 35% for LDA and 50% for HSE06.", "A doped cell's stress-free phases are searched twice, the second time harder. So a lower form may remain.", "Another quasi-random arrangement of the dopants changed 84 energies between phases by 24% on average, and 28 meV per formula unit at most."], "doubts": ["Some of these results are doubtful; see the notes after them."], "energy_over_the_polar_phase_meV_per_formula_unit": {"monoclinic (P2₁/c)": {"r²SCAN+rVV10": -29.4, "r²SCAN": -45.3, "PBEsol": -45.2, "LDA": -34.7, "HSE06": -52.1, "methods_agree_on_the_sign": "yes"}, "antipolar orthorhombic (Pbca)": {"r²SCAN+rVV10": -15.7, "r²SCAN": -12.1, "PBEsol": -13.1, "LDA": -14.9, "HSE06": -9.6, "methods_agree_on_the_sign": "yes"}, "tetragonal (P4₂/nmc)": {"r²SCAN+rVV10": 60.3, "r²SCAN": 60.2, "PBEsol": 52.7, "HSE06": 54.2, "methods_agree_on_the_sign": "yes among these, but there is no value in LDA"}, "non-polar orthorhombic (Pbcn)": {"r²SCAN+rVV10": 71.4, "r²SCAN": 27.9, "PBEsol": 67.8, "LDA": 125.1, "HSE06": 4.4, "methods_agree_on_the_sign": "yes"}}, "lowest_of_these": {"r²SCAN+rVV10": "monoclinic", "r²SCAN": "monoclinic", "PBEsol": "monoclinic", "LDA": "monoclinic", "HSE06": "monoclinic"}, "changes": {"from": "HfO2, stress-free", "the monoclinic (P2₁/c) phase's energy over the polar phase's, in meV per formula unit": {"r²SCAN+rVV10": 14.8, "r²SCAN": 16.4, "PBEsol": 15.6, "LDA": 14.9, "HSE06": 17.2, "methods_agree_on_the_sign": "yes"}, "the antipolar orthorhombic (Pbca) phase's energy over the polar phase's, in meV per formula unit": {"r²SCAN+rVV10": 4.1, "r²SCAN": 3.9, "PBEsol": 3.6, "LDA": 3.7, "HSE06": 3.8, "methods_agree_on_the_sign": "yes"}, "the tetragonal (P4₂/nmc) phase's energy over the polar phase's, in meV per formula unit": {"r²SCAN+rVV10": -21.0, "r²SCAN": -22.5, "PBEsol": -22.6, "HSE06": -23.0, "methods_agree_on_the_sign": "yes among these, but there is no value in LDA"}, "the non-polar orthorhombic (Pbcn) phase's energy over the polar phase's, in meV per formula unit": {"r²SCAN+rVV10": 5.5, "r²SCAN": 7.5, "PBEsol": 5.2, "LDA": 2.1, "HSE06": 8.5, "methods_agree_on_the_sign": "yes"}, "the polar phase's gap, in eV": {"r²SCAN+rVV10": -1.44, "r²SCAN": -1.4, "PBEsol": -1.3, "LDA": -1.31, "HSE06": -1.84, "methods_agree_on_the_sign": "yes"}, "the polar phase's last filled and first empty levels, in eV": {"HSE06": [0.81, -1.03]}}, "phases": {"polar orthorhombic (Pca2₁)": {"search": "PET-MAD relaxed 91 starts, of which 91 kept this phase, and r²SCAN+rVV10 refined 2.", "r²SCAN+rVV10": {"a_b_c_A": [5.247, 5.014, 5.061], "volume_per_cation_site_A3": 33.28, "by_element": {"Pb": {"coordination": 5.9, "bond_A": 2.418, "bader_charge_e": 1.36}, "Hf": {"coordination": 6.7, "bond_A": 2.129, "bader_charge_e": 2.73}, "O": {"coordination": 3.4, "bond_A": 2.13, "bader_charge_e": -1.36}}, "mean_anion_shifts_from_fluorite_A": {"tetragonal_along_a": 0.351, "polar_along_c": 0.284, "antipolar_along_c": 0.288}, "rms_shift_from_the_pure_phase_A": 0.1}, "r²SCAN": {"a_b_c_A": [5.263, 5.028, 5.077]}, "PBEsol": {"a_b_c_A": [5.244, 5.015, 5.06]}, "LDA": {"a_b_c_A": [5.197, 4.973, 5.015]}, "gap_eV": {"r²SCAN+rVV10": 3.54, "r²SCAN": 3.58, "PBEsol": 3.08, "LDA": 3.06, "HSE06": 4.3}, "lowest_sites_found": [{"what": "anion vacancy", "bonded_sites": ["Hf", "Hf", "Pb"], "nearest_dopant_A": 2.0}]}, "monoclinic (P2₁/c)": {"search": "PET-MAD relaxed 91 starts, of which 91 kept this phase, and r²SCAN+rVV10 refined 4.", "r²SCAN+rVV10": {"a_b_c_A": [5.256, 5.081, 5.204], "angles_deg": [90.0, 90.0, 99.0], "volume_per_cation_site_A3": 34.32, "by_element": {"Pb": {"coordination": 5.3, "bond_A": 2.389, "bader_charge_e": 1.37}, "Hf": {"coordination": 6.7, "bond_A": 2.124, "bader_charge_e": 2.72}, "O": {"coordination": 3.4, "bond_A": 2.127, "bader_charge_e": -1.36}}}, "r²SCAN": {"a_b_c_A": [5.294, 5.109, 5.203], "angles_deg": [90.0, 90.0, 99.3]}, "PBEsol": {"a_b_c_A": [5.271, 5.091, 5.197], "angles_deg": [90.0, 90.0, 99.4]}, "LDA": {"a_b_c_A": [5.214, 5.042, 5.161], "angles_deg": [90.0, 90.0, 99.3]}, "gap_eV": {"r²SCAN+rVV10": 3.4, "r²SCAN": 3.4, "PBEsol": 2.94, "LDA": 2.94, "HSE06": 4.13}, "last_filled_and_first_empty_levels'_shifts_from_the_polar_phase_eV": {"HSE06": [0.08, -0.09]}, "lowest_sites_found": [{"what": "anion vacancy", "bonded_sites": ["Hf", "Hf", "Pb"], "nearest_dopant_A": 2.1}]}, "antipolar orthorhombic (Pbca)": {"search": "PET-MAD relaxed 91 starts, of which 91 kept this phase, and r²SCAN+rVV10 refined 2.", "r²SCAN+rVV10": {"a_b_c_A": [5.235, 4.986, 5.068], "volume_per_cation_site_A3": 33.07, "by_element": {"Pb": {"coordination": 6.0, "bond_A": 2.426, "bader_charge_e": 1.37}, "Hf": {"coordination": 6.7, "bond_A": 2.131, "bader_charge_e": 2.73}, "O": {"coordination": 3.4, "bond_A": 2.131, "bader_charge_e": -1.36}}}, "r²SCAN": {"a_b_c_A": [5.245, 5.003, 5.084]}, "PBEsol": {"a_b_c_A": [5.233, 4.987, 5.067]}, "LDA": {"a_b_c_A": [5.191, 4.943, 5.021]}, "gap_eV": {"r²SCAN+rVV10": 3.53, "r²SCAN": 3.58, "PBEsol": 3.08, "LDA": 3.06, "HSE06": 4.29}, "last_filled_and_first_empty_levels'_shifts_from_the_polar_phase_eV": {"HSE06": [0.02, 0.01]}, "lowest_sites_found": [{"what": "anion vacancy", "bonded_sites": ["Hf", "Hf", "Pb"], "nearest_dopant_A": 2.0}]}, "tetragonal (P4₂/nmc)": {"search": "PET-MAD relaxed 147 starts, of which 76 kept this phase, and r²SCAN+rVV10 refined 8.", "r²SCAN+rVV10": {"a_b_c_A": [5.077, 5.15, 5.089], "volume_per_cation_site_A3": 33.27, "by_element": {"Pb": {"coordination": 6.3, "bond_A": 2.456, "bader_charge_e": 1.4}, "Hf": {"coordination": 6.7, "bond_A": 2.134, "bader_charge_e": 2.73}, "O": {"coordination": 3.4, "bond_A": 2.138, "bader_charge_e": -1.37}}, "rms_shift_from_the_pure_phase_A": 0.35, "share_of_Hf_and_Zr_with_eight_bonds_of_those_that_vacancies_allow": 0.37}, "r²SCAN": {"a_b_c_A": [5.09, 5.173, 5.1]}, "PBEsol": {"a_b_c_A": [5.076, 5.145, 5.088]}, "gap_eV": {"r²SCAN+rVV10": 4.19, "r²SCAN": 4.22, "PBEsol": 3.73, "HSE06": 5.05}, "last_filled_and_first_empty_levels'_shifts_from_the_polar_phase_eV": {"HSE06": [0.02, 0.77]}, "lowest_sites_found": [{"what": "anion vacancy", "bonded_sites": ["Hf", "Hf", "Hf", "Pb"], "nearest_dopant_A": 2.1}]}, "non-polar orthorhombic (Pbcn)": {"search": "PET-MAD relaxed 91 starts, of which 91 kept this phase, and r²SCAN+rVV10 refined 2.", "r²SCAN+rVV10": {"a_b_c_A": [5.708, 4.91, 5.209], "volume_per_cation_site_A3": 36.5, "by_element": {"Pb": {"coordination": 4.7, "bond_A": 2.355, "bader_charge_e": 1.36}, "Hf": {"coordination": 5.8, "bond_A": 2.077, "bader_charge_e": 2.73}, "O": {"coordination": 2.9, "bond_A": 2.079, "bader_charge_e": -1.37}}}, "r²SCAN": {"a_b_c_A": [5.736, 4.914, 5.229]}, "PBEsol": {"a_b_c_A": [5.71, 4.914, 5.207]}, "LDA": {"a_b_c_A": [5.628, 4.896, 5.149]}, "gap_eV": {"r²SCAN+rVV10": 3.91, "r²SCAN": 3.9, "PBEsol": 3.42, "LDA": 3.45, "HSE06": 4.63}, "last_filled_and_first_empty_levels'_shifts_from_the_polar_phase_eV": {"HSE06": [-0.31, 0.02]}, "lowest_sites_found": [{"what": "anion vacancy", "bonded_sites": ["Hf", "Hf", "Pb"], "nearest_dopant_A": 2.0}]}}, "r²SCAN+rVV10_structure_of_the_polar_phase": {"cell_A": [[10.493, 0.0, 0.0], [0.0, 10.027, 0.0], [0.0, 0.0, 10.122]], "fractional_positions": {"Pb": "0.9993 0.9769 0.9965", "Hf": "0.0194 0.0108 0.4980; 0.9862 0.2394 0.2450; 0.9849 0.2425 0.7510; 0.0175 0.5148 0.0019; 0.0182 0.5047 0.4984; 0.9839 0.7390 0.2574; 0.9900 0.7362 0.7341; 0.2335 0.0111 0.2502; 0.2344 0.0118 0.7505; 0.2617 0.2387 0.9982; 0.2675 0.2412 0.4991; 0.2346 0.5101 0.2498; 0.2351 0.5085 0.7514; 0.2710 0.7432 0.0009; 0.2704 0.7443 0.5012; 0.5169 0.0119 0.9997; 0.5185 0.0118 0.4996; 0.4826 0.2423 0.2490; 0.4840 0.2427 0.7497; 0.5126 0.5069 0.0005; 0.5175 0.5093 0.5020; 0.4832 0.7431 0.2525; 0.4853 0.7436 0.7504; 0.7349 0.0138 0.2477; 0.7353 0.0134 0.7469; 0.7652 0.2454 0.0000; 0.7698 0.2423 0.4987; 0.7338 0.5068 0.2534; 0.7358 0.5107 0.7531; 0.7513 0.7390 0.0107; 0.7657 0.7440 0.5025", "O": "0.1326 0.1446 0.1253; 0.1198 0.1486 0.3741; 0.1332 0.1465 0.6219; 0.1221 0.1541 0.8698; 0.0664 0.4142 0.1799; 0.1859 0.4113 0.4306; 0.0678 0.4136 0.6805; 0.1851 0.4168 0.9335; 0.1331 0.6511 0.1255; 0.1185 0.6443 0.3765; 0.1356 0.6457 0.6233; 0.1135 0.6532 0.8745; 0.0681 0.9099 0.2105; 0.1902 0.9157 0.4405; 0.0662 0.9130 0.6857; 0.2022 0.9095 0.9270; 0.3831 0.1055 0.1230; 0.3696 0.1059 0.3744; 0.3848 0.1072 0.6242; 0.3692 0.1063 0.8739; 0.3157 0.3400 0.1819; 0.4358 0.3406 0.4318; 0.3172 0.3418 0.6805; 0.4327 0.3403 0.9301; 0.3838 0.6049 0.1269; 0.3680 0.6064 0.3759; 0.3852 0.6062 0.6259; 0.3665 0.6070 0.8752; 0.3193 0.8413 0.1822; 0.4374 0.8412 0.4316; 0.3196 0.8408 0.6815; 0.4449 0.8377 0.9337; 0.6304 0.1480 0.1236; 0.6193 0.1465 0.3730; 0.6341 0.1489 0.6233; 0.6139 0.1454 0.8744; 0.5665 0.4106 0.1808; 0.6843 0.4110 0.4315; 0.5688 0.4142 0.6844; 0.6848 0.4168 0.9323; 0.6294 0.6435 0.1298; 0.6172 0.6468 0.3783; 0.6363 0.6467 0.6290; 0.6145 0.6453 0.8787; 0.5714 0.9089 0.1780; 0.6870 0.9129 0.4310; 0.5687 0.9124 0.6805; 0.6990 0.9145 0.9320; 0.8757 0.1125 0.1251; 0.8709 0.1039 0.3734; 0.8851 0.1065 0.6219; 0.8556 0.1258 0.8646; 0.8181 0.3432 0.1811; 0.9356 0.3395 0.4272; 0.8175 0.3453 0.6752; 0.9302 0.3548 0.9251; 0.8800 0.6071 0.1250; 0.8658 0.6056 0.3770; 0.8848 0.6029 0.6245; 0.8684 0.6388 0.8775; 0.8208 0.8429 0.1783; 0.9371 0.8350 0.4416; 0.8209 0.8420 0.6856"}}, "notes_on_the_results": {"doubts": ["The cell that is listed as tetragonal is so only on average. It has distorted with the cell's own period, and only 37% of the Hf and Zr that could have eight bonds keep them. An undistorted tetragonal phase would lie higher.", "In LDA, the tetragonal phase distorted past our own limits for counting it as that phase. It ended 0.42 Å rms from the pure tetragonal phase, with 9 atoms over 0.7 Å from its sites, and 21% of the way to the antipolar phase."]}, "run_times": ["one phase's search with PET-MAD, and its r²SCAN+rVV10 relaxations in our DFT code, 10 runs (95 atoms): 263 to 2,227 s each on 8 vCPUs (AMD EPYC, Intel Xeon).", "tighter r²SCAN+rVV10 relaxations of the phases in our DFT code, 5 runs (95 atoms): 70 to 100 s each on 8 vCPUs (AMD EPYC, Intel Xeon).", "r²SCAN+rVV10 single points in our DFT code, with a search for lower electronic states and Bader charges (95 atoms): 1,937 s on 16 vCPUs (AMD EPYC 9755).", "the phases, bands and saddle relaxed again in r²SCAN, in our DFT code, with steps from PET-MAD (95 atoms): 5,813 s on 8 vCPUs (Intel Xeon).", "tighter r²SCAN relaxations of the phases in our DFT code (95 atoms): 1,172 s on 8 vCPUs (Intel Xeon).", "r²SCAN single points in our DFT code, with a search for lower electronic states (95 atoms): 445 s on 16 vCPUs (AMD EPYC).", "the phases, bands and saddle relaxed again in PBEsol, in our DFT code, with steps from PET-MAD (95 atoms): 4,092 s on 8 vCPUs (Intel Xeon).", "tighter PBEsol relaxations of the phases in our DFT code (95 atoms): 205 s on 8 vCPUs (AMD EPYC).", "PBEsol single points in our DFT code, with a search for lower electronic states (95 atoms): 226 s on 16 vCPUs (Intel Xeon).", "the phases, bands and saddle relaxed again in LDA, in our DFT code, with steps from PET-MAD (95 atoms): 6,825 s on 8 vCPUs (Intel Xeon).", "tighter LDA relaxations of the phases in our DFT code (95 atoms): 304 s on 8 vCPUs (Intel Xeon).", "LDA single points in our DFT code, with a search for lower electronic states (95 atoms): 85 s on 16 vCPUs (AMD EPYC).", "HSE06 single points in our DFT code, with a search for lower electronic states, 2 runs (95 atoms): 79 to 83 s each on one H100.", "r²SCAN+rVV10 single points in our DFT code, with a search for lower electronic states (95 atoms): 252 s on 16 vCPUs (Intel Xeon)."]}